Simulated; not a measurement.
{"formula": "MgPt(BO3)2", "space_group": "R-3", "property": "effective masses", "method": {"name": "r²SCAN without spin–orbit coupling or phonons, as the bare bands' conductivity masses, averaged over each edge's carriers at 300 K", "program": "The DFT code and BoltzTraP2 26.3.1"}, "notes": ["A carrier's mass is the harmonic mean over directions.", "The distance to the next band is the least at one k-point, among the states within 0.1 eV of the edge.", "Spin–orbit coupling on its heavy atoms can change the masses markedly.", "Coordinates of k are in the reciprocal axes of the conventional cell.", "The remaining notes are on the crystal's structure and ground state.", "In our tests on compounds of Rh, Ir, Pd, Pt or Au with oxygen or a halogen, the gap in r²SCAN was typically 30 to 50% narrower than HSE06's, which may itself be too wide."], "caution": "Some of these results are doubtful; see the notes after them.", "values": {"electron_mass_mₑ": 3.5, "electron_masses_by_direction_mₑ": {"in the ab plane": 2.9, "along c": 6.2}, "electron_density_of_states_mass_mₑ": 11, "effective_density_of_conduction_states_at_300_K_per_cm3": 9.2e+20, "conduction_bottom_at": "near k = (0.09, 0.29, 0.33)", "distance_to_the_next_conduction_band_eV": 0.13, "hole_mass_mₑ": 2.2, "hole_masses_by_direction_mₑ": {"in the ab plane": 2.8, "along c": 1.6}, "hole_density_of_states_mass_mₑ": 7.7, "effective_density_of_valence_states_at_300_K_per_cm3": 5.4e+20, "valence_top_at": "near k = (0.48, −0.07, 0.61)", "distance_to_the_next_valence_band_eV": 0.46}, "structure": {"cell": {"a": 4.661, "c": 14.709}, "sites": [["Mg", "3a", 0, 0, 0], ["Pt", "3b", 0, 0, 0.5], ["B", "6c", 0, 0, 0.2441], ["O", "18f", 0.0046, 0.2971, 0.2469]], "relaxed_in": "r²SCAN", "starting_structure": "a calculated one, made by putting other elements into a structure from the Materials Project or the Crystallography Open Database and relaxing it with the learned potential PET-OMat"}, "ground_state": {"method": "r²SCAN", "program": "dft", "energy_above_hull_meV_per_atom": 1, "magnetic_order": "none"}, "notes_on_the_results": {"on_the_method": {"known_error": "We have no test on bands as narrow as its electrons', whose masses depend strongly on the functional, and whose real carriers often hop as small polarons."}}, "run_times": {"this_property": ["r²SCAN single point with band energies, 2 runs (10 atoms, 100 k-points): 6 s (bands at 2 k-points) and 8 s (bands at 114 k-points) on 4 vCPUs (AMD EPYC).", "r²SCAN single point with band energies, 4 runs (10 atoms, 100 k-points): from 5 s (bands at 320 k-points) to 7 s (bands at 267 k-points) on 16 vCPUs (AMD EPYC), summing to 25 s.", "BoltzTraP2, band interpolation and Boltzmann transport (10 atoms, 4 bands, 615 irreducible k-points): 10 s on 4 vCPUs (AMD EPYC).", "Together these used 8.3 vCPU-minutes."]}}